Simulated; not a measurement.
{"formula": "Ti3MnB4", "space_group": "Pmmm", "property": "electric field gradients and quadrupole couplings", "method": {"name": "r²SCAN", "program": "dft", "known_error": "In our tests on 74 crystals, none a known magnet or with a U, 83 quadrupole couplings lay typically 10% from the measured ones, but small ones can be far off, and in four salts with nearly degenerate d orbitals Fe's Mössbauer splittings were mostly 1.6 to 3 times too large."}, "notes": ["The gradients are for atoms at rest. Vzz is the tensor's principal value of largest size. A coupling is the size of eQVzz/h, for the isotope's tabulated quadrupole moment Q (Stone, IAEA, INDC(NDS)-0833, 2021). A site's number counts its element's sites in the structure's order.", "The gradients are those of the magnetic state, whose order, uneven filling of the orbitals or slight distortion can give a site a gradient or an asymmetry that the structure's symmetry forbids. Where it makes a site's atoms differ, the largest is given. An NQR line leaves out the hyperfine field of that order, which would split it.", "The remaining notes are on the crystal's structure and ground state.", "r²SCAN can give a metal moments that are too large, or that the real one lacks, and can choose the wrong order."], "caution": "Some of these results are doubtful; see the notes after them.", "structure": {"cell": {"a": 3.017, "b": 3.164, "c": 8.154}, "sites": [["Ti", "1a", 0, 0, 0], ["Ti", "2s", 0.5, 0, 0.3203], ["Mn", "1g", 0, 0.5, 0.5], ["B", "2r", 0, 0.5, 0.2193], ["B", "2t", 0.5, 0.5, 0.1076]], "relaxed_in": "r²SCAN", "starting_structure": "a calculated one, made by putting other elements into a structure from the Materials Project or the Crystallography Open Database and relaxing it with the learned potential PET-OMat"}, "values": {"sites": {"Ti1": {"Vzz_1e21_V_per_m2": 1.95, "asymmetry": 0.08, "isotope": "49Ti", "quadrupole_coupling_size_MHz": 11.7, "highest_NQR_line_MHz": 2.5}, "Ti2": {"Vzz_1e21_V_per_m2": 1.11, "asymmetry": 0.64, "isotope": "49Ti", "quadrupole_coupling_size_MHz": 6.62, "highest_NQR_line_MHz": 1.36}, "Mn": {"Vzz_1e21_V_per_m2": -3.59, "asymmetry": 0.67, "isotope": "55Mn", "quadrupole_coupling_size_MHz": 28.7, "highest_NQR_line_MHz": 8.01}, "B1": {"Vzz_1e21_V_per_m2": 0.22, "asymmetry": 0.07, "Vzz_axis": "along b", "isotope": "11B", "quadrupole_coupling_size_MHz": 0.213, "highest_NQR_line_MHz": 0.107}, "B2": {"Vzz_1e21_V_per_m2": 0.22, "asymmetry": 0.02, "Vzz_axis": "along b", "isotope": "11B", "quadrupole_coupling_size_MHz": 0.215, "highest_NQR_line_MHz": 0.107}}}, "ground_state": {"method": "r²SCAN", "program": "dft", "energy_above_hull_meV_per_atom": 17, "magnetic_order": "antiferromagnetic", "kind_of_order_is_decided_in_this_method": false}, "notes_on_the_results": {"notes": ["By Löwdin's projections, B1's p orbital along the axis of Vzz holds 0.94 electrons, and the two across it 0.92 each on average; B2's p orbital along the axis of Vzz holds 0.94 electrons, and the two across it 0.88 each on average. These counts move charge from anions to cations, so they compare only between sites with like neighbours, and to about 0.03 electron. In our tests an imbalance of under 0.2 electron followed the gradient poorly.", "At Ti1, Ti2 and Mn, a coarser mesh of k-points may change the gradient by up to a quarter, or by 0.04 × 10²¹ V/m² where it is small.", "The remaining notes are on the crystal's structure and ground state.", "The magnetic order is undecided, since the lowest states are too close to rank with confidence."]}, "run_times": {"this_property": ["r²SCAN single point with electric field gradients, 2 runs (16 atoms, spin-polarised): 25 s (576 k-points) and 41 s (1,248 k-points) on 16 vCPUs (AMD EPYC).", "r²SCAN single point (16 atoms, 576 k-points, spin-polarised): 31 s on 16 vCPUs (AMD EPYC).", "Together these used 26 vCPU-minutes."]}}